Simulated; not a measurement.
{"formula": "AgIn0.233Al0.767O2", "space_group": "R-3m", "property": "random alloy", "of": {"alloy": "AgIn1-xAlxO2", "x": 0.767}, "method": {"name": "r²SCAN on a special quasirandom cell of 120 atoms, at 0 K and without the entropy of mixing; the gap is HSE06's without spin–orbit coupling, self-consistent on one k-point, plus what a dense mesh adds in the end members, and with degenerate band edges averaged", "program": "The DFT code, and icet 4.0 for the arrangement", "known_error": "In our tests on 80 compounds of Cu or Ag, HSE06 missed the measured gap by 0.35 eV on average, and was usually too narrow; in 15 alloys, mostly of tetrahedral semiconductors, its bowing was 0.2 eV off on average."}, "notes": ["The distances are means over each shared site's 6 nearest atoms.", "The formation energy is relative to fcc Ag, fcc Al, tetragonal In and O₂ molecules.", "Coordinates of k are in the reciprocal axes of the conventional cell."], "values": {"band_gap_eV": 2.5, "band_gap_with_spin_orbit_eV": 2.49, "gap_type": "indirect", "valence_top_at": "near k = (0.16, 0.42, 1)", "conduction_bottom_at": "Γ", "least_direct_gap_at_the_points_calculated_eV": 4.19, "bowing_at_this_x_eV": 0.16, "end_members_gaps_in_this_structure_eV": {"AgInO2": 1.62, "AgAlO2": 2.81}, "mixing_energy_meV_per_atom": 34.4, "interaction_parameter_eV_per_shared_site": 0.77, "formation_energy_eV_per_atom": -1.928, "density_g_per_cm3": 6.59, "volume_Å3_per_atom": 11.81, "volume_above_vegards_law_percent": -0.1, "mean_nearest_neighbour_distances_Å": {"In–O": 2.14, "Al–O": 1.93}}, "structure": {"cell": {"a": 2.973, "c": 18.514}, "sites": [["Ag", "3a", 0, 0, 0], [{"In": 0.233, "Al": 0.767}, "3b", 0, 0, 0.5], ["O", "6c", 0, 0, 0.1135]], "relaxed_in": "r²SCAN", "starting_structure": "one between the relaxed AgInO2 and AgAlO2, both begun in the structure of AgInO2, which is a measured one from the Crystallography Open Database"}, "ground_state": {"method": "r²SCAN", "program": "dft", "energy_above_hull_meV_per_atom": 34}, "notes_on_the_results": {"notes": ["The structure is the supercell's average, in AgInO2's symmetry, and the atoms lie up to 0.31 Å from its sites. A learned potential took the relaxation's first steps, and DFT finished it."]}, "run_times": {"this_property": ["r²SCAN single point, 6 runs: from 3 s (4 atoms, 196 k-points, spin-polarised) to 10 s (8 atoms, 128 k-points, spin-polarised, light settings) on 4 vCPUs (AMD EPYC), summing to 33 s.", "r²SCAN relaxation (4 atoms, 432 k-points, 5 steps): 5 s on 4 vCPUs (AMD EPYC).", "r²SCAN single point with band energies, 2 runs (4 atoms, 400 k-points): 5 s (bands at 33 k-points) and 9 s (bands at 214 k-points) on 4 vCPUs (AMD EPYC).", "The learned potential PET-MAD, first guess at the structure, which DFT may not use (4 atoms): 11 s on 4 vCPUs (AMD EPYC).", "r²SCAN single point, 4 runs (4 atoms): from 6 s (1,024 k-points) to 10 s (240 k-points) on 4 vCPUs (Intel Xeon), summing to 32 s.", "r²SCAN relaxation, 3 runs (4 atoms): from 7 s (196 k-points, 2 steps) to 10 s (196 k-points, 6 steps) on 4 vCPUs (Intel Xeon), summing to 26 s.", "r²SCAN relaxation (120 atoms, 2×2×2 k-mesh, 4 steps): 2.1 min on 16 vCPUs (Intel Xeon).", "r²SCAN single point with band energies, 4 runs (4 atoms): from 5 s (256 k-points, bands at 155 k-points) to 7 s (30 k-points, bands at 5 k-points) on 4 vCPUs (Intel Xeon), summing to 24 s.", "r²SCAN single point with band energies (120 atoms, 1 k-point, bands at 19 k-points): 3.7 min on 16 vCPUs (Intel Xeon).", "The learned potential PET-MAD, relaxations of the shaken end members, with the choice of their supercell (120 atoms): 67 s on 4 vCPUs (AMD EPYC).", "HSE06 single point with band energies, 4 runs (4 atoms, bands at 5 k-points): from 5 s to 16 s (both of those: 256 k-points) on 16 vCPUs, summing to 49 s.", "icet and the learned potential PET-MAD, search for a special quasirandom structure, and its relaxation to start DFT from (120 atoms): 77 s on 4 vCPUs (AMD EPYC).", "r²SCAN+SOC single point with band energies, 2 runs (4 atoms, 30 k-points, bands at 5 k-points): 8 to 12 s each on 4 vCPUs (Intel Xeon).", "HSE06 single point with unfolded bands (120 atoms, 1 k-point, bands at 5 k-points): 78 min on 16 vCPUs (Intel Xeon).", "Together these used 23 vCPU-hours.", "Its runs, timed or not, include those on its pure end members."]}}